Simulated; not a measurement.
{"formula": "SrAg2(CO3)2", "space_group": "P-3", "property": "band gap", "method": {"name": "HSE06, without phonons or spin–orbit coupling, but for the values that name the coupling", "program": "dft"}, "structure": {"cell": {"a": 5.446, "c": 5.938}, "sites": [["Ag", "2d", "1/3", "2/3", 0.2873], ["Sr", "1a", 0, 0, 0], ["C", "2d", "1/3", "2/3", 0.7571], ["O", "6g", 0.118, 0.4136, 0.7572]], "relaxed_in": "r²SCAN+rVV10", "starting_structure": "a calculated one from the Alexandria database"}, "values": {"band_gap_eV": 4.01, "gap_type": "indirect", "valence_top_at": "L", "conduction_bottom_at": "Γ", "least_direct_gap_eV": 4.8, "least_direct_gap_at": "Γ", "band_gap_with_spin_orbit_eV": 3.99}, "ground_state": {"method": "r²SCAN+rVV10", "program": "dft", "energy_above_hull_meV_per_atom": 102, "band_gap_eV": 2.64, "magnetic_order": "none"}, "notes_on_the_results": {"notes": ["The gap with spin–orbit coupling is HSE06's, less the 0.02 eV that the coupling takes from the gap in r²SCAN on this structure."], "on_the_method": {"known_error": "In our tests on crystals other than halides to which it gave 4 to 6 eV, HSE06 missed 14 measured band gaps by 0.4 eV on average, nearly always too narrow, and 28 edges of absorption by as much, either way."}}, "run_times": {"this_property": ["HSE06 single point (11 atoms, 72 k-points): 16 s on 16 vCPUs (AMD EPYC).", "r²SCAN single point, 2 runs (11 atoms): 7 s (72 k-points) and 13 s (324 k-points) on 4 vCPUs (AMD EPYC).", "r²SCAN single point with band energies, 2 runs (11 atoms, 72 k-points): 8 s (bands at 25 k-points) and 13 s (bands at 89 k-points) on 4 vCPUs (AMD EPYC).", "r²SCAN+SOC single point with band energies (11 atoms, 72 k-points, with a search for the band edges over many further k-points): 11 s on 16 vCPUs (AMD EPYC).", "Together these used 9.9 vCPU-minutes.", "Of these, the runs added for a study of the band edges with spin–orbit coupling (methods run: r²SCAN, r²SCAN+SOC) used 5.7 vCPU-minutes.", "A calculation may also rest on runs that weren't added for it."]}}